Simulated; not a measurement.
{"formula": "TlMo6S8", "space_group": "R-3", "property": "surface energy and work function", "of": {"face": "(0 1 -1 2)", "termination": "half a plane of S, with Mo at 0.67 Å beneath it as cut"}, "method": {"name": "r²SCAN on a slab", "program": "dft", "known_error": "In our r²SCAN tests, work functions were 0.2 eV too low on average and up to 0.7 (37 faces of 16 crystals), and five elements' mean surface energies within 21% of measurement; compounds' are untested."}, "notes": ["The slab was started in the crystal's magnetic order, and no other was tried at the face.", "The surface stress is rough: in our test on one face of a metal, it went from 0.8 to 1.9 N/m with the mesh and the thickness.", "The cut leaves half of one plane on each side, and a face that ends in a whole plane can have very different values.", "The slab is bare and stoichiometric. A learned potential (PET-OMat) chose its cut and starting positions, from which r²SCAN relaxed it. A reconstruction may have been missed, and no other thickness was tried.", "The values leave out spin–orbit coupling."], "values": {"surface_energy_J_per_m2": 0.42, "work_function_eV": 5.3, "tensile_surface_stress_averaged_over_directions_N_per_m": 0.3, "outer_atoms_move_out_from_slab_middle_A": {"S": {"least": -0.1, "greatest": 0.05}}}, "structure": {"cell": {"a": 9.325, "c": 11.71}, "sites": [["Tl", "3a", 0, 0, 0], ["Mo", "18f", 0.0084, 0.1684, 0.4041], ["S", "6c", 0, 0, 0.2483], ["S", "18f", 0.018, 0.3719, 0.2494]], "relaxed_in": "r²SCAN", "starting_structure": "a calculated one from the Materials Project", "slab": {"atoms": 45, "thickness_A": 14.2, "surface_cell": {"a": 6.65, "b": 9.33, "gamma": 90.0}}}, "ground_state": {"method": "r²SCAN", "program": "dft", "energy_above_hull_meV_per_atom": 35, "magnetic_order": "none"}, "notes_on_the_results": {"notes": ["The cut breaks 6.5 Mo–S (2.59 Å) and 6.5 Tl–S (2.91 to 3.26 Å) bonds per nm², for the two new faces together."]}, "run_times": {"this_property": ["The learned potential PET-OMat, first guess at the structure, which DFT may not use (15 atoms): 11 s on 4 vCPUs (AMD EPYC).", "The learned potential PET-OMat, screening and relaxations of candidate slabs, 4 runs: from 98 s (at most 96 atoms, 1 face) to 5.0 min (at most 96 atoms, 15 faces) on 16 vCPUs (AMD EPYC), summing to 11 min.", "r²SCAN relaxation in a fixed cell, 5 runs (spin-polarised, cell with vacuum): from 9.0 min (45 atoms, 24 k-points, 13 steps) to 17 min (30 atoms, 36 k-points, 12 steps) on 16 vCPUs (Intel Xeon), summing to 66 min.", "r²SCAN single point, 9 runs: from 49 s (15 atoms, 810 k-points) to 7.0 min (30 atoms, 360 k-points, spin-polarised) on 16 vCPUs (Intel Xeon), summing to 34 min.", "Together these used 30 vCPU-hours.", "These runs were for 4 cuts of its faces together."]}}